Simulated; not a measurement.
{"property": "migration barrier of a dopant or an impurity", "host": "Ta", "host_structure": "bcc", "guest": "Ge", "defect": "Ge on a site of Ta, paired with a vacancy of Ta", "definition": "The highest point of the lowest path that was found on which the guest can travel without end in at least one direction, counted from the defect's lowest form (a form is a relaxed local minimum). As for diffusion in equilibrium, the path needn't pass through that form, though a guest that starts there has to get out of it first. Only paths on which the vacancy stays within 4.7 Å of the guest's site count, so the path has any way that the vacancy needs round the guest as well as their exchange. It leaves out the energy to form the vacancy.", "method": "Plane-wave PAW DFT in our DFT code, on the host's r²SCAN lattice, with the supercell fixed and all atoms free. Forms were relaxed from many starts and joined by climbing-image elastic bands, in r²SCAN at 420 eV, in 128 sites with 2×2×2 k-points. In all it took 8 relaxations and 11 bands in r²SCAN. r²SCAN's barrier is from single points on the deciding structures, at 520 eV with 4×4×4 k-points. It has no spin polarisation. There is no zero-point, thermal, spin–orbit or added dispersion term.", "known_errors": "r²SCAN missed 10 measured activation energies of solutes in Cu and Al by 0.23 eV on average (at worst 0.56 too low). No other host was checked. The search can miss a lower form or path. A second one, with other random starts and twice the effort, moved 3 of 97 barriers by over 0.1 eV. VASP, on the same structures, came within 0.02 eV of 18 r²SCAN barriers of closed-shell defects in hosts with a gap, on average, and 0.11 at worst.", "migration_barrier_eV": {"r2SCAN": 0.94}, "r2SCAN_barrier_is_for_travel": "in all three dimensions", "highest_hop_in_which_the_guest_moves": {"top_over_the_lowest_form_eV": {"r2SCAN": 0.64}, "top_over_its_own_lower_end_in_r2SCAN_as_relaxed_eV": 0.43}, "diffusion_by_thermal_vacancies": {"about": "The activation energy is the formation energy, less the binding (positive if they attract), plus the migration barrier, all in r²SCAN.", "r2SCAN_vacancy_formation_eV": 3.05, "r2SCAN_binding_of_the_lowest_pair_eV": 0.46, "r2SCAN_activation_energy_eV": 3.52}, "directions": {"about": "These are r²SCAN's as relaxed, and those by extent count from form A. Directions and planes are in the conventional cell, and stand for their equivalents, which together may span more dimensions than one path does. All but the lowest had a lighter search, and so are upper bounds.", "r2SCAN_barriers_by_extent_of_travel_eV": {"in all three dimensions": 0.91}}, "path": {"about": "Structures and energies here are r²SCAN's as relaxed, before the final single points, and energies count from form A. A letter stands for all of a form's copies by symmetry, and a hop may be taken either way. Up to five of the lowest forms are listed, with those on the path. Other atoms than those named may lie well off their sites.", "forms": {"A": {"r2SCAN_energy_eV": 0.0, "is": "Ge on a site of Ta, with a site of Ta empty 3.3 Å from its own. Nearest to the guest are 8 Ta at 2.83 to 2.88 Å and 5 Ta at 3.18 to 3.28 Å."}, "B": {"r2SCAN_energy_eV": 0.16, "is": "Ge on a site of Ta, with a site of Ta empty 2.9 Å from its own. Nearest to the guest are 7 Ta at 2.86 to 2.94 Å and 6 Ta at 3.18 to 3.35 Å."}, "C": {"r2SCAN_energy_eV": 0.52, "is": "Ge on a site of Ta, with a site of Ta empty 4.7 Å from its own. Nearest to the guest are 8 Ta at 2.87 to 2.91 Å and 6 Ta at 3.25 to 3.37 Å."}}, "hops": [{"hop": 1, "between": ["B", "A"], "largest_moves": "Ta by 2.5 Å", "r2SCAN_energies_along_it_eV": [0.16, 0.35, 0.7, 0.91, 0.68, 0.2, 0.0], "is_the_highest": true}, {"hop": 2, "between": ["B", "B"], "largest_moves": "Ge by 2.7 Å", "r2SCAN_energies_along_it_eV": [0.16, 0.26, 0.5, 0.58, 0.56, 0.38, 0.22, 0.16]}], "a_sequence_of_hops_that_repeats": [1, 2, 1], "at_the_highest_saddle": "Nearest to the guest are 8 Ta at 2.80 to 2.94 Å and 5 Ta at 3.19 to 3.30 Å."}, "r2SCAN_as_relaxed_by_sites_in_the_supercell_eV": {"128": 0.91}, "structures": {"about": "The cells are the host's r²SCAN ones. The atoms are those within 4.5 Å of the guest, in Å from it, as r²SCAN relaxed them. The saddle needn't lie beside the lowest form.", "space_group": "Im-3m (229)", "conventional_cell_ang": [[3.305, 0.0, 0.0], [0.0, 3.305, 0.0], [0.0, 0.0, 3.305]], "supercell_ang": [[0.0, 13.219, 0.0], [13.219, 0.0, 0.0], [0.0, 0.0, -13.219]], "lowest_form": ["Ge 0.00 0.00 0.00", "Ta -1.54 1.67 1.67", "Ta -1.54 1.67 -1.67", "Ta -1.54 -1.68 1.67", "Ta -1.54 -1.68 -1.67", "Ta 1.86 1.55 -1.55", "Ta 1.86 -1.55 1.55", "Ta 1.86 1.55 1.56", "Ta 1.86 -1.56 -1.56", "Ta -3.18 0.00 0.00", "Ta 0.12 3.28 0.00", "Ta 0.12 0.00 3.28", "Ta 0.12 0.00 -3.28", "Ta 0.12 -3.28 0.00"], "highest_saddle": ["Ge 0.00 0.00 0.00", "Ta 0.81 2.55 -0.81", "Ta 1.65 -1.60 -1.65", "Ta -1.66 -1.55 -1.69", "Ta -1.52 1.84 1.52", "Ta 1.69 -1.55 1.66", "Ta -1.67 -1.56 1.67", "Ta -1.71 1.75 -1.62", "Ta 1.62 1.75 1.71", "Ta 0.00 -3.19 0.00", "Ta 0.06 0.18 -3.22", "Ta 3.22 0.18 -0.06", "Ta -3.29 0.08 0.01", "Ta -0.01 0.08 3.30"]}, "warnings_in_any_run_including_those_set_aside": {"cutoff_below_recommended": "The cutoff of 420 eV is below the recommended 500 eV."}, "run_times": ["a stretch of the search, which is many r²SCAN relaxations and elastic bands, in our DFT code, 2 runs (127 atoms): 509 to 6,203 s each on 32 vCPUs (AMD EPYC).", "r²SCAN single point, at the higher cutoff and on the finer mesh, in our DFT code, 4 runs (127 atoms): 420 to 468 s each on 16 vCPUs (AMD EPYC).", "r²SCAN relaxation and single point of a cell without the pair, in our DFT code, 3 runs (127 to 128 atoms): 542 to 767 s each on 16 vCPUs (AMD EPYC)."]}